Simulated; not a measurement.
{"formula": "K4GeO4", "space_group": "P-1", "property": "infrared spectrum", "method": {"name": "r²SCAN, from the harmonic vibrations at Γ and the Born charges", "program": "dft", "known_error": "In our tests of r²SCAN on 200 measured infrared and Raman lines of 41 crystals, half of the frequencies were within 1.6% and nine in ten within 7%, soft ones worst, but no intensity was compared with a measurement."}, "notes": ["By symmetry, the optical modes are 27Ag, seen in Raman spectra alone; and 24Au, seen in infrared spectra alone.", "Only a few kinds of bond are examined in naming a mode's motion, so it may also stretch others.", "The lines are at their harmonic, transverse frequencies. Stability away from Γ wasn't calculated. Intensities are areas, averaged over directions and for a mole of the formula as it's written. A relative one has the largest as 100, and is null where symmetry forbids the line. Only the main shares of the kinetic energy are given.", "The remaining notes are on the crystal's structure and ground state.", "The gap in r²SCAN is typically 20 to 30% too narrow, by our tests."], "caution": "Some of these results are doubtful; see the notes after them.", "values": {"infrared_active_lines": 24, "strongest_line_cm-1": 654, "its_intensity_km_per_mol": 542, "total_intensity_km_per_mol": 3161, "highest_polar_longitudinal_frequency_cm-1": 733, "lines": [{"frequency_cm-1": 61, "symmetry": "Ag", "relative_intensity": null, "raman_active": true, "kinetic_energy": "K 78%, O 18%"}, {"frequency_cm-1": 73, "symmetry": "Ag", "relative_intensity": null, "raman_active": true, "kinetic_energy": "K 50%, O 31%, Ge 19%"}, {"frequency_cm-1": 79, "symmetry": "Au", "relative_intensity": 4, "raman_active": false, "kinetic_energy": "K 93%"}, {"frequency_cm-1": 86, "symmetry": "Au", "relative_intensity": 4, "raman_active": false, "kinetic_energy": "K 66%, O 32%"}, {"frequency_cm-1": 89, "symmetry": "Ag", "relative_intensity": null, "raman_active": true, "kinetic_energy": "K 80%"}, {"frequency_cm-1": 90, "symmetry": "Ag", "relative_intensity": null, "raman_active": true, "kinetic_energy": "K 73%"}, {"frequency_cm-1": 90, "symmetry": "Au", "relative_intensity": 6, "raman_active": false, "kinetic_energy": "K 80%, O 16%"}, {"frequency_cm-1": 93, "symmetry": "Ag", "relative_intensity": null, "raman_active": true, "kinetic_energy": "K 61%, Ge 21%, O 18%"}, {"frequency_cm-1": 105, "symmetry": "Ag", "relative_intensity": null, "raman_active": true, "kinetic_energy": "K 82%"}, {"frequency_cm-1": 114, "symmetry": "Ag", "relative_intensity": null, "raman_active": true, "kinetic_energy": "K 58%, O 25%, Ge 17%"}, {"frequency_cm-1": 117, "symmetry": "Au", "relative_intensity": 2, "raman_active": false, "kinetic_energy": "K 86%"}, {"frequency_cm-1": 119, "symmetry": "Au", "relative_intensity": 10, "raman_active": false, "kinetic_energy": "K 82%"}, {"frequency_cm-1": 121, "symmetry": "Ag", "relative_intensity": null, "raman_active": true, "kinetic_energy": "K 73%, O 17%"}, {"frequency_cm-1": 126, "symmetry": "Au", "relative_intensity": 3, "raman_active": false, "kinetic_energy": "K 71%, O 26%"}, {"frequency_cm-1": 137, "symmetry": "Ag", "relative_intensity": null, "raman_active": true, "kinetic_energy": "K 73%, O 20%"}, {"frequency_cm-1": 137, "symmetry": "Ag", "relative_intensity": null, "raman_active": true, "kinetic_energy": "K 87%"}, {"frequency_cm-1": 145, "symmetry": "Au", "relative_intensity": 22, "raman_active": false, "kinetic_energy": "K 69%, O 24%"}, {"frequency_cm-1": 149, "symmetry": "Au", "relative_intensity": 9, "raman_active": false, "kinetic_energy": "K 84%"}, {"frequency_cm-1": 153, "symmetry": "Ag", "relative_intensity": null, "raman_active": true, "kinetic_energy": "K 61%, Ge 23%, O 15%"}, {"frequency_cm-1": 155, "symmetry": "Au", "relative_intensity": 23, "raman_active": false, "kinetic_energy": "K 66%, O 21%"}, {"frequency_cm-1": 158, "symmetry": "Au", "relative_intensity": 4, "raman_active": false, "kinetic_energy": "K 84%"}, {"frequency_cm-1": 162, "symmetry": "Ag", "relative_intensity": null, "raman_active": true, "kinetic_energy": "K 66%, O 25%"}, {"frequency_cm-1": 182, "symmetry": "Au", "relative_intensity": 19, "raman_active": false, "kinetic_energy": "K 63%, O 22%, Ge 15%"}, {"frequency_cm-1": 183, "symmetry": "Ag", "relative_intensity": null, "raman_active": true, "kinetic_energy": "K 68%, O 28%"}, {"frequency_cm-1": 189, "symmetry": "Ag", "relative_intensity": null, "raman_active": true, "kinetic_energy": "K 59%, O 29%"}, {"frequency_cm-1": 191, "symmetry": "Au", "relative_intensity": 9, "raman_active": false, "kinetic_energy": "K 77%, O 22%"}, {"frequency_cm-1": 197, "symmetry": "Au", "relative_intensity": 6, "raman_active": false, "kinetic_energy": "O 54%, K 40%"}, {"frequency_cm-1": 198, "symmetry": "Ag", "relative_intensity": null, "raman_active": true, "kinetic_energy": "O 56%, K 38%"}, {"frequency_cm-1": 202, "symmetry": "Ag", "relative_intensity": null, "raman_active": true, "kinetic_energy": "K 84%"}, {"frequency_cm-1": 209, "symmetry": "Au", "relative_intensity": 9, "raman_active": false, "kinetic_energy": "O 54%, K 38%"}, {"frequency_cm-1": 211, "symmetry": "Ag", "relative_intensity": null, "raman_active": true, "kinetic_energy": "O 50%, K 47%"}, {"frequency_cm-1": 226, "symmetry": "Au", "relative_intensity": 13, "raman_active": false, "kinetic_energy": "O 57%, K 32%"}, {"frequency_cm-1": 234, "symmetry": "Ag", "relative_intensity": null, "raman_active": true, "kinetic_energy": "K 51%, O 41%"}, {"frequency_cm-1": 298, "symmetry": "Ag", "relative_intensity": null, "raman_active": true, "kinetic_energy": "O 96%", "motion": "bends GeO₄ groups"}, {"frequency_cm-1": 316, "symmetry": "Au", "relative_intensity": 3, "raman_active": false, "kinetic_energy": "O 94%", "motion": "bends GeO₄ groups"}, {"frequency_cm-1": 327, "symmetry": "Ag", "relative_intensity": null, "raman_active": true, "kinetic_energy": "O 95%", "motion": "bends GeO₄ groups"}, {"frequency_cm-1": 336, "symmetry": "Au", "relative_intensity": 21, "raman_active": false, "kinetic_energy": "O 83%, Ge 16%", "motion": "bends GeO₄ groups"}, {"frequency_cm-1": 343, "symmetry": "Au", "relative_intensity": 37, "raman_active": false, "kinetic_energy": "O 79%, Ge 21%", "motion": "bends GeO₄ groups"}, {"frequency_cm-1": 365, "symmetry": "Ag", "relative_intensity": null, "raman_active": true, "kinetic_energy": "O 78%, Ge 20%", "motion": "bends GeO₄ groups"}, {"frequency_cm-1": 366, "symmetry": "Au", "relative_intensity": 45, "raman_active": false, "kinetic_energy": "O 80%, Ge 18%", "motion": "bends GeO₄ groups"}, {"frequency_cm-1": 371, "symmetry": "Ag", "relative_intensity": null, "raman_active": true, "kinetic_energy": "O 80%, Ge 19%", "motion": "bends GeO₄ groups"}, {"frequency_cm-1": 377, "symmetry": "Au", "relative_intensity": 45, "raman_active": false, "kinetic_energy": "O 80%, Ge 18%", "motion": "bends GeO₄ groups"}, {"frequency_cm-1": 391, "symmetry": "Ag", "relative_intensity": null, "raman_active": true, "kinetic_energy": "O 83%, Ge 15%", "motion": "bends GeO₄ groups"}, {"frequency_cm-1": 650, "symmetry": "Au", "relative_intensity": 94, "raman_active": false, "kinetic_energy": "O 81%, Ge 19%", "motion": "stretches Ge–O antisymmetrically"}, {"frequency_cm-1": 653, "symmetry": "Ag", "relative_intensity": null, "raman_active": true, "kinetic_energy": "O 80%, Ge 20%", "motion": "stretches Ge–O antisymmetrically"}, {"frequency_cm-1": 654, "symmetry": "Au", "relative_intensity": 100, "raman_active": false, "kinetic_energy": "O 79%, Ge 20%", "motion": "stretches Ge–O antisymmetrically"}, {"frequency_cm-1": 669, "symmetry": "Ag", "relative_intensity": null, "raman_active": true, "kinetic_energy": "O 80%, Ge 20%", "motion": "stretches Ge–O antisymmetrically"}, {"frequency_cm-1": 674, "symmetry": "Au", "relative_intensity": 85, "raman_active": false, "kinetic_energy": "O 82%, Ge 18%", "motion": "stretches Ge–O antisymmetrically"}, {"frequency_cm-1": 693, "symmetry": "Ag", "relative_intensity": null, "raman_active": true, "kinetic_energy": "O 85%", "motion": "stretches Ge–O"}, {"frequency_cm-1": 711, "symmetry": "Au", "relative_intensity": 11, "raman_active": false, "kinetic_energy": "O 98%", "motion": "stretches Ge–O symmetrically"}, {"frequency_cm-1": 712, "symmetry": "Ag", "relative_intensity": null, "raman_active": true, "kinetic_energy": "O 94%", "motion": "stretches Ge–O"}]}, "structure": {"cell": {"a": 6.319, "b": 6.419, "c": 9.308, "alpha": 72.42, "beta": 80.19, "gamma": 66.5}, "sites": [["K", "2i", 0.2175, 0.4641, 0.1254], ["K", "2i", 0.2466, 0.2701, 0.5367], ["K", "2i", 0.2504, 0.9177, 0.3474], ["K", "2i", 0.2803, 0.0023, 0.9428], ["Ge", "2i", 0.2626, 0.6579, 0.7487], ["O", "2i", 0.0435, 0.7926, 0.8767], ["O", "2i", 0.1105, 0.6693, 0.6015], ["O", "2i", 0.4337, 0.3634, 0.8398], ["O", "2i", 0.4415, 0.8268, 0.6849]], "relaxed_in": "r²SCAN", "starting_structure": "a measured one from the Crystallography Open Database"}, "ground_state": {"method": "r²SCAN", "program": "dft", "energy_above_hull_meV_per_atom": 0, "magnetic_order": "none"}, "notes_on_the_results": {"notes": ["The second strongest line, at 650 cm⁻¹, is 94% as strong as the strongest, so a small error could make them change places.", "The Born charges, as means over directions and each element's atoms, are 1.13 for K, 2.65 for Ge and −1.79 for O. A line's dipole needn't follow from the mean Born charges, since their principal values run from −2.43 to −1.44 for O."]}, "run_times": {"this_property": ["r²SCAN DFPT Γ-point phonons, permittivity and Born charges with their ground state (18 atoms, 32 k-points, further k-points of its own for the field's response): 79 s on 16 vCPUs (Intel Xeon)."]}}